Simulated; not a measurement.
{"formula": "Fe5Ti3O12", "space_group": "P1", "property": "electric field gradients and quadrupole couplings", "method": {"name": "r²SCAN+U (U = 2.5 eV on Fe and 1.4 eV on Ti)", "program": "dft", "known_error": "In our tests on 74 crystals, none a known magnet or with a U, 83 quadrupole couplings lay typically 10% from the measured ones, but small ones can be far off, and in four salts with nearly degenerate d orbitals Fe's Mössbauer splittings were mostly 1.6 to 3 times too large."}, "notes": ["The gradients are for atoms at rest. Vzz is the tensor's principal value of largest size. A coupling is the size of eQVzz/h, for the isotope's tabulated quadrupole moment Q (Stone, IAEA, INDC(NDS)-0833, 2021). A site's number counts its element's sites in the structure's order.", "The gradients are those of the magnetic state, whose order, uneven filling of the orbitals or slight distortion can give a site a gradient or an asymmetry that the structure's symmetry forbids. Where it makes a site's atoms differ, the largest is given. An NQR line leaves out the hyperfine field of that order, which would split it.", "The remaining notes are on the crystal's structure and ground state.", "In our tests on oxides, the gap in r²SCAN with a U missed measured ones by 0.5 eV on average, and was about as often too wide as too narrow.", "r²SCAN+U can choose the wrong magnetic order, or give one to a crystal that really has none."], "caution": "Some of these results are doubtful; see the notes after them.", "values": {"sites": {"Fe1": {"Vzz_1e21_V_per_m2": 2.27, "asymmetry": 0.96}, "Fe2": {"Vzz_1e21_V_per_m2": 2.38, "asymmetry": 0.58}, "Fe3": {"Vzz_1e21_V_per_m2": 15.0, "asymmetry": 0.21}, "Fe4": {"Vzz_1e21_V_per_m2": 15.7, "asymmetry": 0.1}, "Fe5": {"Vzz_1e21_V_per_m2": 16.0, "asymmetry": 0.25}, "Ti1": {"Vzz_1e21_V_per_m2": -3.66, "asymmetry": 0.4, "Vzz_axis": "towards a neighbouring O", "isotope": "49Ti", "quadrupole_coupling_size_MHz": 21.9, "highest_NQR_line_MHz": 4.61}, "Ti2": {"Vzz_1e21_V_per_m2": 2.32, "asymmetry": 0.57, "Vzz_axis": "at 46° to its shortest bond (to O)", "isotope": "49Ti", "quadrupole_coupling_size_MHz": 13.8, "highest_NQR_line_MHz": 2.86}, "Ti3": {"Vzz_1e21_V_per_m2": 2.15, "asymmetry": 0.43, "Vzz_axis": "at 71° to its shortest bond (to O)", "isotope": "49Ti", "quadrupole_coupling_size_MHz": 12.9, "highest_NQR_line_MHz": 2.71}, "O1": {"Vzz_1e21_V_per_m2": -3.42, "asymmetry": 0.69, "isotope": "17O", "quadrupole_coupling_size_MHz": 2.12, "highest_NQR_line_MHz": 0.59}, "O2": {"Vzz_1e21_V_per_m2": -2.68, "asymmetry": 0.76, "isotope": "17O", "quadrupole_coupling_size_MHz": 1.66, "highest_NQR_line_MHz": 0.457}, "O3": {"Vzz_1e21_V_per_m2": -3.77, "asymmetry": 0.68, "isotope": "17O", "quadrupole_coupling_size_MHz": 2.34, "highest_NQR_line_MHz": 0.652}, "O4": {"Vzz_1e21_V_per_m2": -2.95, "asymmetry": 0.4, "isotope": "17O", "quadrupole_coupling_size_MHz": 1.83, "highest_NQR_line_MHz": 0.532}, "O5": {"Vzz_1e21_V_per_m2": -2.59, "asymmetry": 0.42, "isotope": "17O", "quadrupole_coupling_size_MHz": 1.6, "highest_NQR_line_MHz": 0.465}, "O6": {"Vzz_1e21_V_per_m2": -2.2, "asymmetry": 0.49, "isotope": "17O", "quadrupole_coupling_size_MHz": 1.36, "highest_NQR_line_MHz": 0.392}, "O7": {"Vzz_1e21_V_per_m2": -3.02, "asymmetry": 0.71, "isotope": "17O", "quadrupole_coupling_size_MHz": 1.87, "highest_NQR_line_MHz": 0.518}, "O8": {"Vzz_1e21_V_per_m2": -3.39, "asymmetry": 0.63, "isotope": "17O", "quadrupole_coupling_size_MHz": 2.1, "highest_NQR_line_MHz": 0.591}, "O9": {"Vzz_1e21_V_per_m2": -2.67, "asymmetry": 0.55, "isotope": "17O", "quadrupole_coupling_size_MHz": 1.65, "highest_NQR_line_MHz": 0.471}, "O10": {"Vzz_1e21_V_per_m2": -2.55, "asymmetry": 0.43, "isotope": "17O", "quadrupole_coupling_size_MHz": 1.58, "highest_NQR_line_MHz": 0.457}, "O11": {"Vzz_1e21_V_per_m2": -2.6, "asymmetry": 0.43, "isotope": "17O", "quadrupole_coupling_size_MHz": 1.61, "highest_NQR_line_MHz": 0.467}, "O12": {"Vzz_1e21_V_per_m2": -3.19, "asymmetry": 0.29, "isotope": "17O", "quadrupole_coupling_size_MHz": 1.97, "highest_NQR_line_MHz": 0.583}}}, "structure": {"cell": {"a": 5.121, "b": 5.524, "c": 7.417, "alpha": 95.29, "beta": 90.18, "gamma": 89.54}, "sites": [["Fe", "1a", 0, 0, 0], ["Fe", "1a", 0.0013, 0.4244, 0.7967], ["Fe", "1a", 0.4942, 0.9341, 0.793], ["Fe", "1a", 0.5083, 0.9346, 0.2874], ["Fe", "1a", 1.0075, 0.428, 0.2918], ["Ti", "1a", 0.0013, 1, 0.4963], ["Ti", "1a", 0.4987, 0.5107, 0.0043], ["Ti", "1a", 0.5003, 0.5025, 0.5018], ["O", "1a", 0.1258, 0.0639, 0.2487], ["O", "1a", 0.1806, 0.3655, 0.5583], ["O", "1a", 0.1874, 0.7097, 0.906], ["O", "1a", 0.3008, 0.239, 0.914], ["O", "1a", 0.3324, 0.8609, 0.5444], ["O", "1a", 0.3805, 0.552, 0.2417], ["O", "1a", 0.6492, 0.5511, 0.7371], ["O", "1a", 0.6566, 0.8599, 0.0412], ["O", "1a", 0.6926, 0.2327, 0.4205], ["O", "1a", 0.8181, 0.7237, 0.4173], ["O", "1a", 0.8234, 0.365, 0.0385], ["O", "1a", 0.8761, 0.0647, 0.7359]], "relaxed_in": "r²SCAN+U (U = 2.5 eV on Fe and 1.4 eV on Ti)", "starting_structure": "a calculated one from the Materials Project"}, "ground_state": {"method": "r²SCAN+U", "program": "dft", "energy_above_hull_meV_per_atom": 28, "magnetic_order": "ferrimagnetic"}, "notes_on_the_results": {"notes": ["Where the asymmetry is near 1, Vzz's sign and axis say little.", "The remaining notes are on the crystal's structure and ground state.", "The electrons with a U may settle in several states, and this is the lowest that a search found in this cell."]}, "run_times": {"this_property": ["r²SCAN+U single point with electric field gradients (20 atoms, 192 k-points, spin-polarised): 1.8 min on 16 vCPUs (AMD EPYC)."]}}